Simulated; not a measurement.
{"formula": "La2Bi2O7", "space_group": "Fd-3m", "property": "Bader charges", "method": {"name": "r²SCAN, with Bader's analysis of the density", "program": "our DFT code", "known_error": "In our tests on over 100 crystals, our DFT code's and VASP's mean charges of an element differed by 0.01 e in the median, and by about 0.3 e at most, in perchlorates, where our DFT code's match a calculation with all the electrons."}, "notes": ["Sites are numbered by element in the order of the structure's list, and are given only where an element's atoms differ by 0.05 e or more.", "A Bader charge is not an oxidation state: in a salt it's usually smaller, and in an alloy it also counts how the atoms share the space.", "Our own script averages the atoms' charges, and gives any maximum of the density on a bond between two like atoms of a non-metal or metalloid to those atoms.", "Electrons between the atoms, as in an electride, count as an atom's unless the density has a maximum there.", "The values leave out spin–orbit coupling."], "caution": "The crystal's structure or ground state is in some doubt; see the notes after the results.", "structure": {"origin_choice": 2, "cell": {"a": 11.169}, "sites": [["La", "16c", 0, 0, 0], ["Bi", "16d", 0.5, 0.5, 0.5], ["O", "8a", 0.125, 0.125, 0.125], ["O", "48f", 0.409, 0.125, 0.125]], "relaxed_in": "r²SCAN", "starting_structure": "a calculated one from the Materials Project"}, "values": {"mean_charges_e": {"La": 2.19, "Bi": 2.22, "O": -1.26}, "charges_of_unlike_sites_e": {"O1": -1.39, "O2": -1.24}, "mean_basin_volumes_Å3": {"La": 19.0, "Bi": 15.7, "O": 15.0}}, "ground_state": {"method": "r²SCAN", "program": "our DFT code", "energy_above_hull_meV_per_atom": 59, "magnetic_order": "none"}, "notes_on_the_results": {"notes": ["The remaining notes are on the crystal's structure and ground state.", "Learned potentials relaxed some other structures of this formula and put them higher, and DFT didn't calculate them, so one may still be lower.", "By the formula's charges, its Bi has a partly filled s shell, so in the real crystal those ions may split into two valences and open a gap. In our tests BaBiO₃, SrBiO₃ and BiO₂ were metals with one Bi site, but had gaps in lower forms with two."]}, "run_times": {"this_property": ["Our DFT code, r²SCAN single point with Bader charges (22 atoms, 7×7×7 k-mesh): 22 s on 4 vCPUs (AMD EPYC)."]}}